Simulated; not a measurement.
{"series": "Core levels after a step on hydroxylated β-Ga₂O₃(010), with 5.8 terminal OH and 5.8 bridging OH per nm²: a precursor of Zr binds at O–H and loses NMe₂ as HNMe₂", "what_changes": "the rest of the precursor", "about": "These values are gathered from the members' own records, and the series may have further members that aren't given here. A pair of members is compared in the methods that have both. The methods disagree on it if two put it in opposite orders, each by more than any stated margin, and it's otherwise too close to tell if one is within that margin. Signs are counted likewise. A percentage is null where the mean size is within the margin. Agreement between methods doesn't show that they're right.", "quantities": [{"quantity": "Zr 3d5/2 binding energy from the clean face's vacuum level, in eV", "methods_and_checks": ["Plane-wave PAW DFT in VASP 6.6.1, as the difference of total energies with and without a core hole, corrected on a surface for the hole's periodic images. Each functional takes the same structure, which r²SCAN+rVV10 in our DFT code relaxed, mostly from a learned potential's proposal. Each element's binding energies are tied to one measured line, so the functionals' agreement on their size shows little, and it's their changes between members that test them. The runs have a frozen core, and on our test molecules r²SCAN's 2p shifts of Al, Si, P and S were on average 6 to 7% larger than all-electron PySCF's, by up to 0.6 eV, and some metals' were off by as large a share or more. A small shift whose initial- and final-state parts nearly cancel can be off by a larger one. A member with unlike atoms of an element gives the sort that its note names. Unless the quantity names an element, that atom can be of another element from one member to the next, as the one that binds comes first. Outside metals each face has its own zero, its vacuum level, so a change of binding energy between faces includes that of their potentials, and spectra wouldn't show it as it stands. Members can differ in their site and coverage, and their own records have the known errors."], "members": [{"member": "Zr(NMe₂)₄", "note": "3d5/2 of Zr in C6H18N3Zr, bonded to 3 N, and to 4 O of the surface; its own record has a doubt; its sort is unchecked against measurements", "r²SCAN": 185.66, "HSE06": 185.69, "PBEsol": 185.27}, {"member": "ZrCp(NMe₂)₃", "note": "3d5/2 of Zr in C9H17N2Zr, bonded to 2 N and 5 C, and to 3 O of the surface; its sort is unchecked against measurements", "r²SCAN": 186.2, "HSE06": 186.17, "PBEsol": 185.83}], "agreement": {"margin": 0.1, "all methods": {"on_each_member's_sign": {"agree": 2, "disagree": 0}, "on_each_pair's_order": {"agree": 1, "disagree": 0}}, "HSE06 against r²SCAN": {"on_each_member's_sign": {"agree": 2, "disagree": 0}, "on_each_pair's_order": {"agree": 1, "disagree": 0}, "mean_difference": 0.0, "mean_absolute_difference_as_percent_of_the_mean_size": 0.0, "mean_absolute_difference_in_changes_between_members_as_percent_of_their_mean_size": 11.1}, "PBEsol against r²SCAN": {"on_each_member's_sign": {"agree": 2, "disagree": 0}, "on_each_pair's_order": {"agree": 1, "disagree": 0}, "mean_difference": -0.38, "mean_absolute_difference_as_percent_of_the_mean_size": 0.2, "mean_absolute_difference_in_changes_between_members_as_percent_of_their_mean_size": 3.7}}}, {"quantity": "N 1s binding energy from the clean face's vacuum level, in eV", "methods_and_checks": ["Plane-wave PAW DFT in VASP 6.6.1, as the difference of total energies with and without a core hole, corrected on a surface for the hole's periodic images. Each functional takes the same structure, which r²SCAN+rVV10 in our DFT code relaxed, mostly from a learned potential's proposal. Each element's binding energies are tied to one measured line, so the functionals' agreement on their size shows little, and it's their changes between members that test them. The runs have a frozen core, and on our test molecules r²SCAN's 2p shifts of Al, Si, P and S were on average 6 to 7% larger than all-electron PySCF's, by up to 0.6 eV, and some metals' were off by as large a share or more. A small shift whose initial- and final-state parts nearly cancel can be off by a larger one. A member with unlike atoms of an element gives the sort that its note names. Unless the quantity names an element, that atom can be of another element from one member to the next, as the one that binds comes first. Outside metals each face has its own zero, its vacuum level, so a change of binding energy between faces includes that of their potentials, and spectra wouldn't show it as it stands. Members can differ in their site and coverage, and their own records have the known errors."], "members": [{"member": "Zr(NMe₂)₄", "note": "1s of N in C6H18N3Zr, bonded to 2 C and Zr, and to Ga of the surface; its own record has a doubt; its sort is unchecked against measurements", "r²SCAN": 402.65, "HSE06": 402.72, "PBEsol": 402.79}, {"member": "ZrCp(NMe₂)₃", "note": "1s of N in C9H17N2Zr, bonded to 2 C and Zr, and to Ga of the surface; its sort is unchecked against measurements", "r²SCAN": 402.86, "HSE06": 402.95, "PBEsol": 403.0}], "agreement": {"margin": 0.1, "all methods": {"on_each_member's_sign": {"agree": 2, "disagree": 0}, "on_each_pair's_order": {"agree": 1, "disagree": 0}}, "HSE06 against r²SCAN": {"on_each_member's_sign": {"agree": 2, "disagree": 0}, "on_each_pair's_order": {"agree": 1, "disagree": 0}, "mean_difference": 0.08, "mean_absolute_difference_as_percent_of_the_mean_size": 0.0, "mean_absolute_difference_in_changes_between_members_as_percent_of_their_mean_size": 9.5}, "PBEsol against r²SCAN": {"on_each_member's_sign": {"agree": 2, "disagree": 0}, "on_each_pair's_order": {"agree": 1, "disagree": 0}, "mean_difference": 0.14, "mean_absolute_difference_as_percent_of_the_mean_size": 0.0, "mean_absolute_difference_in_changes_between_members_as_percent_of_their_mean_size": 0.0}}}, {"quantity": "C 1s binding energy from the clean face's vacuum level, in eV", "methods_and_checks": ["Plane-wave PAW DFT in VASP 6.6.1, as the difference of total energies with and without a core hole, corrected on a surface for the hole's periodic images. Each functional takes the same structure, which r²SCAN+rVV10 in our DFT code relaxed, mostly from a learned potential's proposal. Each element's binding energies are tied to one measured line, so the functionals' agreement on their size shows little, and it's their changes between members that test them. The runs have a frozen core, and on our test molecules r²SCAN's 2p shifts of Al, Si, P and S were on average 6 to 7% larger than all-electron PySCF's, by up to 0.6 eV, and some metals' were off by as large a share or more. A small shift whose initial- and final-state parts nearly cancel can be off by a larger one. A member with unlike atoms of an element gives the sort that its note names. Unless the quantity names an element, that atom can be of another element from one member to the next, as the one that binds comes first. Outside metals each face has its own zero, its vacuum level, so a change of binding energy between faces includes that of their potentials, and spectra wouldn't show it as it stands. Members can differ in their site and coverage, and their own records have the known errors."], "members": [{"member": "Zr(NMe₂)₄", "note": "1s of C in C6H18N3Zr, bonded to 3 H and N; its own record has a doubt; its sort is unchecked against measurements", "r²SCAN": 290.15, "HSE06": 290.17, "PBEsol": 290.11}, {"member": "ZrCp(NMe₂)₃", "note": "1s of C in C9H17N2Zr, bonded to 3 H and N; its sort is unchecked against measurements", "r²SCAN": 290.35, "HSE06": 290.37, "PBEsol": 290.3}], "agreement": {"margin": 0.1, "all methods": {"on_each_member's_sign": {"agree": 2, "disagree": 0}, "on_each_pair's_order": {"agree": 1, "disagree": 0}}, "HSE06 against r²SCAN": {"on_each_member's_sign": {"agree": 2, "disagree": 0}, "on_each_pair's_order": {"agree": 1, "disagree": 0}, "mean_difference": 0.02, "mean_absolute_difference_as_percent_of_the_mean_size": 0.0, "mean_absolute_difference_in_changes_between_members_as_percent_of_their_mean_size": 0.0}, "PBEsol against r²SCAN": {"on_each_member's_sign": {"agree": 2, "disagree": 0}, "on_each_pair's_order": {"agree": 1, "disagree": 0}, "mean_difference": -0.045, "mean_absolute_difference_as_percent_of_the_mean_size": 0.0, "mean_absolute_difference_in_changes_between_members_as_percent_of_their_mean_size": 5.0}}}, {"quantity": "shift from the substrate's own line, of a surface atom that the species has changed, in eV", "methods_and_checks": ["Plane-wave PAW DFT in VASP 6.6.1, as the difference of total energies with and without a core hole, corrected on a surface for the hole's periodic images. Each functional takes the same structure, which r²SCAN+rVV10 in our DFT code relaxed, mostly from a learned potential's proposal. Each element's binding energies are tied to one measured line, so the functionals' agreement on their size shows little, and it's their changes between members that test them. The runs have a frozen core, and on our test molecules r²SCAN's 2p shifts of Al, Si, P and S were on average 6 to 7% larger than all-electron PySCF's, by up to 0.6 eV, and some metals' were off by as large a share or more. A small shift whose initial- and final-state parts nearly cancel can be off by a larger one. A member with unlike atoms of an element gives the sort that its note names. Unless the quantity names an element, that atom can be of another element from one member to the next, as the one that binds comes first. Outside metals each face has its own zero, its vacuum level, so a change of binding energy between faces includes that of their potentials, and spectra wouldn't show it as it stands. Members can differ in their site and coverage, and their own records have the known errors."], "members": [{"member": "Zr(NMe₂)₄", "note": "1s of surface O bonded to H and Ga, and to Zr of the species; the mean of 1 at 0.60 and 1 at 1.33 in r²SCAN; its own record has a doubt; its sort is unchecked against measurements", "r²SCAN": 0.97, "HSE06": 0.96, "PBEsol": 0.89}, {"member": "ZrCp(NMe₂)₃", "note": "1s of surface O bonded to 2 Ga, and to Zr of the species; its sort is unchecked against measurements", "r²SCAN": -0.66, "HSE06": -0.68, "PBEsol": -0.64}], "agreement": {"margin": 0.1, "all methods": {"on_each_member's_sign": {"agree": 2, "disagree": 0}, "on_each_pair's_order": {"agree": 1, "disagree": 0}}, "HSE06 against r²SCAN": {"on_each_member's_sign": {"agree": 2, "disagree": 0}, "on_each_pair's_order": {"agree": 1, "disagree": 0}, "mean_difference": -0.015, "mean_absolute_difference_as_percent_of_the_mean_size": 1.8, "mean_absolute_difference_in_changes_between_members_as_percent_of_their_mean_size": 0.6}, "PBEsol against r²SCAN": {"on_each_member's_sign": {"agree": 2, "disagree": 0}, "on_each_pair's_order": {"agree": 1, "disagree": 0}, "mean_difference": -0.03, "mean_absolute_difference_as_percent_of_the_mean_size": 6.1, "mean_absolute_difference_in_changes_between_members_as_percent_of_their_mean_size": 6.1}}}]}